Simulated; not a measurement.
{"formula": "SrBe2AsP", "space_group": "I4mm", "property": "Bader charges", "method": {"name": "r²SCAN, with Bader's analysis of the density", "program": "our DFT code", "known_error": "In our tests on over 100 crystals, our DFT code's and VASP's mean charges of an element differed by 0.01 e in the median, and by about 0.3 e at most, in perchlorates, where our DFT code's match a calculation with all the electrons."}, "notes": ["A Bader charge is not an oxidation state: in a salt it's usually smaller, and in an alloy it also counts how the atoms share the space.", "Our own script averages the atoms' charges, and gives any maximum of the density on a bond between two like atoms of a non-metal or metalloid to those atoms."], "values": {"mean_charges_e": {"Sr": 1.47, "Be": 1.6, "As": -2.28, "P": -2.39}, "mean_basin_volumes_Å3": {"Sr": 18.8, "Be": 2.4, "As": 33.1, "P": 31.6}}, "structure": {"cell": {"a": 3.732, "c": 12.677}, "sites": [["Sr", "2a", 0, 0, 0], ["Be", "4b", 0, 0.5, 0.2431], ["As", "2a", 0, 0, 0.3499], ["P", "2a", 0, 0, 0.6447]], "relaxed_in": "r²SCAN", "starting_structure": "a calculated one from the Open Quantum Materials Database"}, "ground_state": {"method": "r²SCAN", "program": "our DFT code", "energy_above_hull_meV_per_atom": 4, "magnetic_order": "none"}, "notes_on_the_results": {"notes": ["The remaining notes are on the crystal's structure and ground state.", "At its size, the gap in r²SCAN is typically 20 to 40% too narrow, by our tests, and can be under half the real one."]}, "run_times": {"this_property": ["Our DFT code, r²SCAN single point with Bader charges (5 atoms, 400 k-points): 11 s on 4 vCPUs (Intel Xeon)."]}}